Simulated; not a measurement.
{"material": "amorphous Ge₄₅Sb₁₈Se₃₇", "nominal_atomic_percent": {"Ge": 45.0, "Sb": 18.0, "Se": 37.0}, "how_its_cells_were_made": "A learned potential (a NEP) cooled 6 melts of about 100 atoms (starting temperature 1200 K) at 0.7 K/ps, under 0.3 GPa, and another, PET-MAD, annealed them. VASP, in r²SCAN+rVV10 without spin, then relaxed each glass's atoms and volume at 0 K. The melts were cooled under a load, which was chosen to bring six trial glasses near their measured densities. So fast a quench leaves more disorder than a real glass has, and the composition may really crystallise or unmix.", "cell": "Number 1 of 6. One cell's values scatter about the glass's.", "atoms_in_the_cell": {"Ge": 45, "Sb": 18, "Se": 37}, "structure": {"method": "A learned potential's quench, last relaxed in r²SCAN+rVV10 by our DFT code.", "cubic_cell_side_angstrom": 14.048, "positions_angstrom": {"Ge": [[2.92, 12.23, 0.14], [12.01, 1.83, 2.91], [8.66, 10.97, 7.43], [4.69, 7.07, 9.69], [8.85, 12.53, 5.47], [13.94, 13.33, 1.51], [12.85, 7.39, 0.54], [9.89, 5.43, 7.56], [8.75, 7.82, 4.77], [5.6, 7.74, 7.55], [8.9, 4.2, 0.69], [12.52, 12.26, 8.32], [11.0, 10.33, 7.98], [12.52, 2.81, 13.34], [11.91, 12.94, 11.4], [4.31, 9.74, 7.11], [2.55, 0.74, 10.32], [2.67, 11.66, 2.6], [1.81, 2.08, 6.59], [6.88, 0.63, 8.85], [11.41, 6.43, 12.76], [9.2, 6.6, 1.51], [8.05, 12.27, 11.27], [10.74, 9.18, 4.12], [4.45, 1.09, 8.73], [2.75, 7.59, 4.74], [11.19, 0.68, 12.98], [1.15, 0.06, 5.15], [4.93, 4.0, 0.71], [4.6, 10.22, 11.38], [0.99, 4.2, 5.5], [0.96, 7.98, 7.86], [7.44, 9.04, 6.52], [4.8, 11.24, 9.07], [1.09, 7.09, 1.45], [10.16, 11.2, 11.74], [1.96, 4.04, 13.38], [8.52, 0.35, 12.46], [6.2, 11.5, 12.69], [4.8, 6.52, 13.87], [7.16, 12.19, 9.0], [1.22, 4.66, 1.63], [7.68, 2.54, 7.46], [6.56, 4.7, 8.19], [3.19, 8.28, 0.8]], "Sb": [[10.13, 10.08, 0.07], [7.04, 0.78, 0.81], [6.59, 12.4, 2.43], [12.44, 5.99, 7.56], [13.18, 12.32, 5.73], [8.31, 2.18, 4.9], [9.04, 7.65, 13.1], [11.52, 6.93, 2.81], [12.26, 8.62, 6.3], [13.37, 9.05, 10.81], [11.99, 2.0, 7.07], [2.38, 9.96, 12.86], [0.08, 11.98, 10.41], [12.96, 9.82, 13.58], [12.71, 4.12, 1.57], [11.04, 0.07, 5.09], [4.95, 2.01, 2.53], [12.37, 4.23, 5.12]], "Se": [[0.53, 1.12, 3.0], [1.11, 13.73, 13.6], [3.77, 9.57, 2.81], [4.83, 13.43, 13.24], [2.55, 8.11, 9.75], [3.74, 2.55, 13.17], [2.08, 9.66, 6.21], [4.19, 2.11, 6.59], [4.98, 4.73, 9.99], [10.88, 13.77, 9.3], [8.27, 6.23, 9.07], [0.29, 11.24, 2.56], [8.9, 11.5, 3.28], [10.44, 4.14, 12.7], [3.2, 12.95, 8.47], [11.6, 13.72, 1.21], [7.36, 7.36, 2.84], [6.93, 14.0, 5.18], [7.39, 1.79, 10.89], [2.75, 6.14, 12.53], [5.92, 8.23, 11.38], [2.06, 5.9, 6.86], [5.57, 5.77, 6.27], [9.1, 5.42, 5.32], [6.99, 3.96, 13.39], [9.91, 3.1, 8.4], [0.52, 7.72, 3.71], [0.94, 1.76, 8.77], [9.27, 2.06, 1.75], [12.55, 6.31, 10.73], [0.27, 3.26, 11.85], [5.82, 10.45, 5.38], [10.74, 9.35, 10.21], [2.5, 4.14, 3.61], [6.71, 10.38, 0.64], [3.22, 13.02, 4.48], [6.48, 3.62, 3.82]]}}, "density": {"method": "The volume that VASP's r²SCAN+rVV10 gave after the learned potential's quench.", "known_error": "It was about 4% under the measured density in 32 chalcogenide glasses and films.", "g_per_cm3": 5.02}, "thermal_conductivity": {"method": "Calculated by the harmonic theory of Allen and Feldman, in r²SCAN+rVV10 without spin, by our plane-wave PAW DFT code. That relaxed the cell's atoms again at its volume, to 0.003 eV/Å, and found its force constants by perturbation theory, at 300 eV and Γ. They were interpolated to 4×4×4 wavevectors. The long-ranged forces of the Born charges are left out in this cell, where the filled and empty levels at that k-point, which may be a defect's, lie within 0.5 eV, and the levels there are smeared by 0.05 eV. A mode's diffusivity sums its couplings to the others by the heat flux, and we gave that sum's delta function a Gaussian's standard deviation of 0.41 meV, which is four spacings of the lower half of the modes. The modes have Bose–Einstein statistics, and the structure is frozen at every temperature. Anharmonicity, the long free paths of sound waves, any electrons' heat and a film's interfaces are left out.", "known_error": "It usually reads low, and it failed its check on changes. For about 35 chalcogenide glasses and films at room temperature, it gave a median of about 0.75 of the measured value, and 0.6 to 1.15 for eight in ten. Most bulk selenides read about 0.7, as did Ge₂Sb₂Te₅, the best-measured film, while one laboratory's films and two Te-rich glasses mostly read high. It followed the changes among bulk Ge–Ga–Se glasses, but among like tellurides it did worse than assuming none. Other temperatures are unchecked, and many such glasses soften or crystallise below 600 K.", "at_300_k_w_per_m_k": 0.188, "along_x_y_and_z_at_300_k_w_per_m_k": [0.183, 0.193, 0.188], "by_temperature_w_per_m_k": {"100 K": 0.168, "150 K": 0.18, "200 K": 0.184, "250 K": 0.187, "300 K": 0.188, "400 K": 0.189, "500 K": 0.19, "600 K": 0.19}}, "run_times": ["r²SCAN+rVV10 relaxation, perturbation theory and Allen–Feldman sums in our DFT code (100 atoms): 623 s on 16 vCPUs (AMD EPYC)."]}